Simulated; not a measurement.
{"formula": "MgPd3Au3", "space_group": "P6_3/m", "property": "electric field gradients and quadrupole couplings", "method": {"name": "r²SCAN", "program": "our DFT code", "known_error": "These runs use's own PAW data, which differ from the ground state's."}, "notes": ["The gradients are for atoms at rest. Vzz is the tensor's principal value of largest size. A coupling is the size of eQVzz/h, for the isotope's tabulated quadrupole moment Q (Stone, IAEA, INDC(NDS)-0833, 2021).", "Spin–orbit coupling is left out, which can move the gradients at and beside Au. In our tests it moved some heavy elements' by next to nothing, and Bi's in Bi₂Se₃ by over half."], "caution": "Some of these results are doubtful; see the notes after them.", "values": {"sites": {"Mg": {"Vzz_1e21_V_per_m2": 0.25, "asymmetry": 0.0, "isotope": "25Mg", "quadrupole_coupling_size_MHz": 1.21, "highest_NQR_line_MHz": 0.363}, "Pd": {"Vzz_1e21_V_per_m2": 2.17, "asymmetry": 0.36, "isotope": "105Pd", "quadrupole_coupling_size_MHz": 34.6, "highest_NQR_line_MHz": 10.1}, "Au": {"Vzz_1e21_V_per_m2": 7.23, "asymmetry": 0.01, "Vzz_axis": "at right angles to c", "isotope": "197Au", "quadrupole_coupling_size_MHz": 95.6, "highest_NQR_line_MHz": 47.8}}}, "structure": {"cell": {"a": 7.472, "c": 4.71}, "sites": [["Mg", "2c", "1/3", "2/3", 0.25], ["Pd", "6h", 0.4732, 0.0931, 0.25], ["Au", "6h", 0.0473, 0.8009, 0.25]], "relaxed_in": "r²SCAN", "starting_structure": "a calculated one from the Alexandria database"}, "ground_state": {"method": "r²SCAN", "program": "our DFT code", "energy_above_hull_meV_per_atom": 41, "magnetic_order": "none"}, "notes_on_the_results": {"notes": ["Among the atoms of Au, Vzz lies along 3 different directions.", "By Löwdin's projections in our DFT code, Au's d orbitals hold 9.76 electrons, and dxy + dx²−y² − (dxz + dyz)/2 − dz² is 0.00, with z along the axis of Vzz. These counts move charge from anions to cations, so they compare only between sites with like neighbours, and to about 0.03 electron. A positive imbalance makes Vzz more positive, but uneven p orbitals, which aren't counted, often outweigh it.", "The gradient at Pd is what is left of large parts that cancel. In our repeats of gradients over 0.3 × 10²¹ V/m² that passed our other checks, our DFT code's and VASP's sizes differed by over a quarter at 3 of 36 sites of Pd.", "The gradient at Au is less sure than the known error says. Those of linear gold(I) were 11 to 38% too small, and those of square-planar gold(III) up to 1.9 mm/s off, most of all where the measured one is near zero.", "At Mg and Pd, a coarser mesh of k-points may change the gradient by up to a quarter, or by 0.04 × 10²¹ V/m² where it is small."]}, "run_times": {"this_property": ["Our DFT code, r²SCAN single point with electric field gradients (14 atoms, 1,050 k-points): 2.6 min on 4 vCPUs (Intel Xeon).", "Our DFT code, r²SCAN single point with electric field gradients on a coarser k-mesh as a check (14 atoms, 539 k-points): 22 s on 4 vCPUs (Intel Xeon).", "Our DFT code, r²SCAN single point (14 atoms, 539 k-points): 19 s on 16 vCPUs (Intel Xeon).", "Together these used 17 vCPU-minutes."]}}